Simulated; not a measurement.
{"formula": "Sr7CaCo4Fe4O24", "space_group": "R3m", "property": "relaxed structure and formation energy", "method": {"name": "r²SCAN+U (U = 2.3 eV on Co and 2.5 eV on Fe)", "program": "dft", "known_error": "On oxides and halides with a U in our tests, it missed measured formation enthalpies by 0.03 eV per atom and volumes by 1% on average. Its competing phases and elements may have used any of our builds. Put on one zero, their energies agreed within 0.13 meV per atom in nine of ten, but about one magnetic run in fifty ended in another state."}, "notes": ["A learned potential took the relaxation's first steps, and DFT finished it. No distortion of lower symmetry was looked for, except any that an order of spins or orbitals brings, so the crystal may be unstable against one.", "The hull is built from a list of measured and predicted phases of these elements, in the same method. Most of those were relaxed by a learned potential and then loosely by DFT, which in a few left the potential's cell as it was.", "The energies of the metals with a U, and of O₂, F₂ and Cl₂, each have a shift that is fitted to measured formation enthalpies.", "The states at the Fermi level are averaged over about 0.1 eV.", "A label such as Sr1 counts that element's sites, in the structure's order.", "The formation energy is relative to fcc Sr (ferromagnetic in r²SCAN, unlike the real metal; the moments lower that metal by about 8 meV per Sr atom), fcc Ca, Co's fitted energy, Fe's fitted energy and O₂'s fitted energy.", "r²SCAN+U can choose the wrong magnetic order, or give one to a crystal that really has none."], "caution": "Some of these results are doubtful; see the notes after them.", "structure": {"cell": {"a": 10.824, "c": 13.272}, "sites": [["Sr", "3a", 0, 0, 0], ["Sr", "9b", 0.1679, 0.8321, 0.3357], ["Sr", "9b", 0.1653, 0.8347, 0.8345], ["Ca", "3a", 0, 0, 0.5067], ["Co", "3a", 0, 0, 0.7512], ["Co", "9b", 0.1663, 0.8337, 0.5849], ["Fe", "3a", 0, 0, 0.2527], ["Fe", "9b", 0.1673, 0.8327, 0.0855], ["O", "9b", 0.0839, 0.9161, 0.1688], ["O", "9b", 0.0817, 0.9183, 0.6673], ["O", "9b", 0.2503, 0.7497, 0.5004], ["O", "9b", 0.2503, 0.7497, 0.003], ["O", "18c", 0.0002, 0.2469, 0.5017], ["O", "18c", 0.0833, 0.4162, 0.6687]], "relaxed_in": "r²SCAN+U (U = 2.3 eV on Co and 2.5 eV on Fe)", "before_relaxation": {"source": "a calculated one from the Materials Project", "space_group": "R3m", "cell": {"a": 10.959, "c": 13.414}, "sites": [["Sr", "3a", 0, 0, 0], ["Sr", "9b", 0.1666, 0.8334, 0.3333], ["Sr", "9b", 0.1668, 0.8332, 0.8333], ["Ca", "3a", 0, 0, 0.4993], ["Co", "3a", 0, 0, 0.7493], ["Co", "9b", 0.1663, 0.8337, 0.5831], ["Fe", "3a", 0, 0, 0.2505], ["Fe", "9b", 0.167, 0.833, 0.0835], ["O", "9b", 0.0831, 0.9169, 0.1672], ["O", "9b", 0.084, 0.916, 0.6641], ["O", "9b", 0.2484, 0.7516, 0.501], ["O", "9b", 0.2511, 0.7489, 0.001], ["O", "18c", 0.0022, 0.2488, 0.5012], ["O", "18c", 0.0841, 0.4153, 0.6655]]}}, "values": {"formation_energy_eV_per_atom": -2.045, "energy_above_hull_meV_per_atom": 55, "band_gap_eV": 0.0, "states_at_fermi_level_per_eV_per_atom": 0.13, "unenhanced_sommerfeld_coefficient_mJ_per_K2_per_mol_of_atoms": 0.31, "density_g_per_cm3": 5.54, "volume_Å3_per_atom": 11.22, "magnetic_order": "ferromagnetic", "kind_of_order_is_decided_in_this_method": false, "net_moment_μB_per_formula_unit": 28.01, "dimensions_of_bonding": 3, "is_polar": true, "nearest_neighbours_Å": {"Co–O": 1.89, "Fe–O": 1.9, "Ca–O": 2.62, "Sr–O": 2.68}, "neighbours": {"Sr1, Sr2 and Sr3": "12 O at 2.68 to 2.75 Å [SrO₁₂ cuboctahedron]", "Ca": "12 O (3 at 2.62, 6 at 2.67 and 3 at 2.75 Å) [CaO₁₂ cuboctahedron]", "Co1 and Co2": "6 O at 1.89 to 1.93 Å [CoO₆ octahedron]", "Fe1 and Fe2": "6 O at 1.90 to 1.93 Å [FeO₆ octahedron]", "O1": "2 Fe at 1.91 and 1.93 Å (180° apart) and 4 Sr (1 at 2.72, 2 at 2.73 and 1 at 2.74 Å)", "O2": "2 Co at 1.89 and 1.93 Å (179° apart), 1 Ca at 2.62 Å and 3 Sr (2 at 2.69 and 1 at 2.72 Å)", "O3": "2 Co at 1.90 and 1.93 Å (180° apart) and 4 Sr (3 at 2.68 and 1 at 2.70 Å)", "O4": "2 Fe at 1.90 and 1.91 Å (180° apart), 3 Sr (2 at 2.73 and 1 at 2.75 Å) and 1 Ca at 2.75 Å", "O5": "1 Fe at 1.91 Å, 1 Co at 1.91 Å (Fe–O–Co 178°), 1 Ca at 2.67 Å and 3 Sr (2 at 2.71 and 1 at 2.74 Å)", "O6": "1 Co at 1.92 Å, 1 Fe at 1.92 Å (Co–O–Fe 180°) and 4 Sr (2 at 2.70 and 2 at 2.71 Å)"}, "shortest_distances_of_other_pairs_Å": {"Ca–Co": 3.24, "Sr–Co": 3.29, "Sr–Fe": 3.32, "Ca–Fe": 3.33, "Sr–Ca": 3.78, "Sr–Sr": 3.8, "Fe–Fe": 3.82, "Co–Fe": 3.82, "Co–Co": 3.82}, "lowest_mixture_of_other_formulas": [{"formula": "Sr4Fe3O10", "space_group": "I4/mmm", "share_of_atoms": 0.567, "formation_energy_eV_per_atom": -2.356, "structure_is_from": "Alexandria"}, {"formula": "SrCo3O6", "space_group": "C2", "share_of_atoms": 0.333, "formation_energy_eV_per_atom": -1.619, "structure_is_by_analogy": true}, {"formula": "CaO2", "space_group": "C2/c", "share_of_atoms": 0.075, "formation_energy_eV_per_atom": -2.259, "structure_is_from": "OQMD"}, {"formula": "SrO2", "space_group": "C2/c", "share_of_atoms": 0.025, "formation_energy_eV_per_atom": -2.196, "structure_is_from": "OQMD"}], "energy_above_that_mixture_meV_per_atom": 55, "lower_form_from_the_search_of_magnetic_orders": {"space_group": "Cm", "cell": {"a": 10.861, "b": 10.87, "c": 7.598, "beta": 90.06}, "sites": [["Sr", "2a", 0, 0, 0], ["Sr", "2a", 0.0001, 0, 0.4954], ["Sr", "2a", 0.4968, 0, 0.0003], ["Sr", "4b", 0.2482, 0.2479, 0.0001], ["Sr", "4b", 0.248, 0.2478, 0.4957], ["Ca", "2a", 0.4934, 0, 0.4923], ["Co", "2a", 0.2486, 0, 0.2487], ["Co", "2a", 0.249, 0, 0.7472], ["Co", "4b", 0.4982, 0.2493, 0.2484], ["Fe", "2a", 0.7473, 0, 0.2488], ["Fe", "2a", 0.7471, 0, 0.7471], ["Fe", "4b", 0.4983, 0.2493, 0.7466], ["O", "2a", 0.2414, 0, 0.501], ["O", "2a", 0.2569, 0, 0.9948], ["O", "2a", 0.7388, 0, 0.5011], ["O", "2a", 0.7527, 0, 0.9948], ["O", "4b", 0.0039, 0.2502, 0.4872], ["O", "4b", 0.1218, 0.1276, 0.7541], ["O", "4b", 0.122, 0.375, 0.7517], ["O", "4b", 0.1246, 0.3789, 0.2446], ["O", "4b", 0.1268, 0.1233, 0.2407], ["O", "4b", 0.3698, 0.3777, 0.2538], ["O", "4b", 0.3731, 0.1206, 0.2606], ["O", "4b", 0.3735, 0.3741, 0.7424], ["O", "4b", 0.3771, 0.125, 0.7367], ["O", "4b", 0.4923, 0.2484, 0.0089]]}}, "notes_on_the_results": {"notes": ["Through its 12 O, Sr1 shares faces with 6 Sr, 4 Co and 4 Fe, and corners with 12 Sr. Through its 12 O, Sr2 shares faces with 4 Sr, 2 Ca, 4 Co and 4 Fe, and corners with 12 Sr. Through its 12 O, Sr3 shares faces with 6 Sr, 4 Co and 4 Fe, and corners with 8 Sr and 4 Ca. Through its 12 O, Ca shares faces with 6 Sr, 4 Co and 4 Fe, and corners with 12 Sr. Through its 6 O, Co1 shares faces with 7 Sr and 1 Ca, and corners with 6 Co (Co–O–Co 179 to 180°). Through its 6 O, Co2 shares faces with 7 Sr and 1 Ca, and corners with 2 Co (Co–O–Co 179 to 180°) and 4 Fe. Through its 6 O, Fe1 shares faces with 7 Sr and 1 Ca, and corners with 6 Fe (Fe–O–Fe 180°). Through its 6 O, Fe2 shares faces with 7 Sr and 1 Ca, and corners with 4 Co and 2 Fe (Fe–O–Fe 180°).", "The search of magnetic orders also led to another form, with space group Cm and 11.21 Å³ per atom, which is 4 meV per atom lower. That form is ferromagnetic, with moments of up to 3.47 μB within atomic spheres.", "Neighbours in that form: Sr1, Sr2, Sr3, Sr4 and Sr5 have 12 O at 2.61 to 2.84 Å [SrO₁₂ cuboctahedron]. Ca has 12 O at 2.55 to 2.77 Å [CaO₁₂ cuboctahedron]. Co1 and Co3 have 6 O at 1.82 to 1.97 Å [CoO₆ octahedron]. Co2 has 6 O at 1.87 to 1.96 Å [CoO₆ octahedron]. Fe1 and Fe2 have 6 O at 1.87 to 1.94 Å [FeO₆ octahedron]. Fe3 has 6 O at 1.89 to 1.99 Å [FeO₆ octahedron]. O1 and O11 have 2 Co at 1.87 to 1.95 Å (174 to 175° apart), 3 Sr at 2.62 to 2.77 Å and 1 Ca at 2.55 to 2.74 Å. O2 and O9 have 2 Co at 1.88 to 1.97 Å (175 to 176° apart) and 4 Sr at 2.61 to 2.79 Å. O3 and O7 have 2 Fe at 1.87 to 1.92 Å (175 to 178° apart), 1 Ca at 2.67 to 2.77 Å and 3 Sr at 2.70 to 2.84 Å. O4 and O12 have 2 Fe at 1.88 to 1.94 Å (176 to 178° apart) and 4 Sr at 2.69 to 2.78 Å. O5, O8 and O13 have 1 Co at 1.82 to 1.96 Å, 1 Fe at 1.87 to 1.97 Å (Co–O–Fe 175 to 178°), 3 Sr at 2.65 to 2.78 Å and 1 Ca at 2.63 to 2.72 Å. O6, O10 and O14 have 1 Fe at 1.88 to 1.99 Å, 1 Co at 1.82 to 1.97 Å (Fe–O–Co 176 to 178°) and 4 Sr at 2.65 to 2.78 Å. The shortest Ca–Co distance is 3.24 Å, Sr–Co 3.28 Å, Sr–Fe 3.31 Å, Ca–Fe 3.32 Å, Sr–Ca 3.74 Å, Sr–Sr 3.76 Å, Co–Fe 3.79 Å, Fe–Fe 3.79 Å and Co–Co 3.79 Å.", "The other values and the later notes are of the crystal, and not of that form.", "The SrO₂ in the mixture lies 9 meV per atom below a measured form, which is in space group I4/mmm (COD 1010114).", "No other structure of this formula was found to lie lower.", "The magnetic order is undecided, since the lowest states are too close to rank with confidence.", "The Co and Fe ions lie on a symmetry axis and, by a rough count from the net moment, may have their d level partly filled, and no run started from a Jahn–Teller distortion that alternates from ion to ion. So r²SCAN+U could have missed a gap that needs such a distortion, or an order of the orbitals or charges.", "Occupations of the d shells' natural orbitals, out of 1 for each spin, with U = 2.3 eV on Co and 2.5 eV on Fe: Co1, majority 1.00 × 3, 0.85 × 2 and minority 0.98, 0.38 × 2, 0.25 × 2; Co2, majority 1.00 × 3, 0.90, 0.89 and minority 0.98, 0.35, 0.33, 0.26, 0.21; Fe1, majority 1.00 × 3, 0.87 × 2 and minority 0.28 × 2, 0.17 × 3; Fe2, majority 1.00 × 3, 0.85 × 2 and minority 0.30, 0.29, 0.19, 0.18 × 2.", "The electrons with a U may settle in several states, and this is the lowest that a search found in this cell.", "The crystal comes out as a metal with its U, which suits insulators: a U favours moments, and an order of charges or orbitals that would open a gap can be missed."]}, "run_times": {"relaxation_and_ground_state": ["The learned potential PET-OMat, first guess at the structure, which DFT may not use (40 atoms): 11 s on 4 vCPUs (AMD EPYC).", "r²SCAN+U single point, 41 runs (spin-polarised): from 16 s (40 atoms, 3×3×3 k-mesh, light settings) to 9.3 min (80 atoms, 100 k-points) on 16 vCPUs, summing to 54 min.", "r²SCAN+U single point (40 atoms, 3×3×3 k-mesh, spin-polarised): 78 s on 4 vCPUs (AMD EPYC).", "r²SCAN+U search for the lowest filling of the orbitals, 2 runs (spin-polarised, light settings): 13 min (40 atoms, 2×2×2 k-mesh) and 2.0 h (80 atoms, 4 k-points) on 16 vCPUs (AMD EPYC).", "r²SCAN+U search for the lowest filling of the orbitals (40 atoms, 2×2×2 k-mesh, spin-polarised, light settings): 69 s on 4 vCPUs (AMD EPYC).", "r²SCAN+U relaxation, 3 runs (spin-polarised): from 93 s (40 atoms, 108 k-points, 6 steps) to 13 min (80 atoms, 50 k-points, 12 steps) on 16 vCPUs (AMD EPYC), summing to 23 min.", "r²SCAN+U single point (40 atoms, 54 k-points, light settings): 8.7 min on 4 vCPUs (AMD EPYC).", "r²SCAN+U single point with band energies, 2 runs (40 atoms, 256 k-points, spin-polarised): 1.8 min (bands at 3 k-points) and 2.8 min (bands at 69 k-points) on 16 vCPUs (AMD EPYC).", "Together these used 59 vCPU-hours."]}}